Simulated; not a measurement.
{"formula": "Ca3LaPd2", "space_group": "Pmc2_1", "property": "orbital make-up of the electronic states", "method": {"name": "r²SCAN, with Löwdin's projections of the states", "program": "our DFT code", "known_error": "In our tests on 61 crystals, our DFT code and VASP agreed within 0.05 eV on a centre and 1 point on a share nine times in ten, but another choice of orbitals often changes a share by 10 to 60% of itself, and typically moves a centre by 0.1 eV, or by 0.3 for an early metal's d and 0.7 for a metal's p."}, "notes": ["Our DFT code projects the states on free atoms' orbitals, made orthogonal by Löwdin's method, and our own script averages over energy, so counts and shares are approximate.", "A shell's centre is the mean energy of the middle 80% of its filled states, over all its element's atoms, and its marks are the means around their 10% and 90% points. Its count includes its share of the bonds, so a formally empty shell has one too.", "Energies are from the Fermi level, and states are counted down to −12 eV, or −17 for La 5d. A shell may have gaps between its marks, so its centre is a mean and needn't be a level. Weight in a distant band can pull a mark far out, and the centre too.", "Densities of states are of both spins, and are converged to about 5%, except beside narrow peaks and in dips. Those at the Fermi level are averaged over about 0.1 eV, so beside a steep edge they take in its tail.", "The rest of the states lies in shells that aren't named, such as most elements' outer s, or in no orbital, as between the atoms. Most metals' empty p shells aren't projected on, so their neighbours' counts and shares take in part of that weight.", "The empty d shell of Ca is projected on for the shares, and not for the counts.", "The d shells of Ca and La are wide enough to take in part of the neighbours' states, so their weight in the filled states and at the Fermi level can be too high.", "The f shell of La is empty in the free atom, so its count is mixed in from other states, and its weight in the filled states and at the Fermi level depends much on the projection."], "structure": {"cell": {"a": 4.598, "b": 9.462, "c": 7.673}, "sites": [["Ca", "2a", 0, 0.0834, 0], ["Ca", "2a", 0, 0.3128, 0.3791], ["Ca", "2b", 0.5, 0.1715, 0.6655], ["La", "2b", 0.5, 0.4173, 0.0377], ["Pd", "2a", 0, 0.369, 0.7732], ["Pd", "2b", 0.5, 0.1475, 0.2579]], "relaxed_in": "r²SCAN", "starting_structure": "a calculated one from the Alexandria database"}, "values": {"filled_shells": {"La 5d": {"electrons_per_atom": 2.4, "centre_eV": -1.7, "lower_mark_eV": -3.4, "upper_mark_eV": -0.2}, "La 4f": {"electrons_per_atom": 0.1, "centre_eV": -1.92, "lower_mark_eV": -3.3, "upper_mark_eV": -0.1}, "Pd 4d": {"electrons_per_atom": 9.5, "centre_eV": -3.11, "lower_mark_eV": -3.4, "upper_mark_eV": -2.8}}, "states_at_the_fermi_level_per_eV_per_atom": 0.75, "mean_states_per_eV_per_atom_in_ranges_from_the_fermi_level": {"−1.5 to 0 eV": 0.52, "−0.3 to 0 eV": 0.69, "0 to 0.3 eV": 0.85, "0 to 1.5 eV": 1.09}, "shares_at_the_fermi_level_percent": {"La 5d": 32, "Ca 3d": 32, "Pd 4d": 5, "La 4f": 2, "the rest": 29}, "states_at_the_fermi_level_per_eV_per_atom_of_its_element": {"Ca 3d": 0.47, "La 5d": 1.44, "La 4f": 0.096, "Pd 4d": 0.11}}, "ground_state": {"method": "r²SCAN", "program": "our DFT code", "energy_above_hull_meV_per_atom": 58, "magnetic_order": "none"}, "notes_on_the_results": {"notes": ["Within 1.5 eV of the Fermi level the density of states, per eV and atom and averaged over about 0.1 eV, is highest (1.55) at +1.30 eV. Within 1.5 eV of the Fermi level it is lowest (0.33) at the lower end of that range."]}, "run_times": {"this_property": ["Our DFT code, r²SCAN single point with density of states, 2 runs (12 atoms, 160 k-points, 882-point k-mesh for the density of states): 41 to 94 s each on 16 vCPUs.", "Of these, the runs added for the analysis of the shells (methods run: r²SCAN) used 11 vCPU-minutes.", "Of these, the runs added for the analysis of the Fermi level (methods run: r²SCAN) used 25 vCPU-minutes.", "A calculation may also rest on runs that weren't added for it."]}}